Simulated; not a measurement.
{"property": "capture of carriers at a defect's level", "host": "rutile TiO₂", "formula": "TiO2", "space_group": "P4_2/mnm", "defect": "Co on a site of Ti", "symbol": "Co_Ti", "level": "(-1/-2)", "series": ["Capture at the levels of Co_Ti in rutile TiO₂", "Capture at the (-1/-2) level of Co_Ti in rutile TiO₂, alone and with a neighbouring defect", "Capture at the (-1/-2) level of defects on a site of Ti in rutile TiO₂", "Capture at the (-1/-2) level of Co on a cation's site, in several hosts"], "method": "Every value is calculated by DFT, and not measured, in our plane-wave PAW DFT code. Each is under its method's name: the screened hybrid HSE06; DD-r²SCAN, which is r²SCAN with a share of 1/ε∞ = 0.143 of unscreened exact exchange; the middle-range hybrid HISS; or plain r²SCAN, whose gap is too narrow. The cell has 144 sites, on r²SCAN's lattice, with one mean-value k-point and smooth cutoffs centred on 510 eV (HSE06 and HISS) and 540 eV (DD-r²SCAN and r²SCAN). Each charge's start came from a search of many sites, shapes and spins in r²SCAN and HSE06. HSE06 relaxed those starts. To find two states that a downhill path joins, one charge's structure is then given the other charge and relaxed. Each method relaxed both states at those spins, and followed each along the line through the minima, with closed shells kept unpolarised. Lower electronic states were searched for at both minima's structures, and not at the other points. The points take a looser SCF tolerance than the default, which moved a test's energy by under 0.2 meV. Where the carrier leaves its orbital on the defect, the difference of the two curves is extended as a straight line. Levels have Kumagai and Oba's correction (Phys. Rev. B 89, 195205), and count from that method's own band edges. The ions beyond the cell are added, as a second vibration that a point charge displaces, to the relaxation energies, Huang–Rhys factors, light, barriers and cross-sections. Cross-sections follow Alkauskas, Yan and Van de Walle (Phys. Rev. B 90, 075202), on each method's anharmonic curves. All take HSE06's electron–phonon coupling with the bands within 26 meV of the edge, uncorrected for the cell's charge, and a point charge's Sommerfeld factor at HSE06's harmonic mean mass. That analysis is by our own code. There is no spin–orbit coupling, dispersion term, vibrational entropy or narrowing of the gap by vibrations.", "lab_check": {"result": "This kind missed most of the marks that were set before it was compared with measurements. Only its levels passed. The figures are HSE06's, mostly for Si, Ge and GaN, and no gate oxide or silicon nitride was checked.", "levels": "Passed in HSE06 and DD-r²SCAN, and missed in the other two. 55 of 57 were found, and missed by 0.13 eV on average (10% of the gap), and by up to 0.67. DD-r²SCAN's missed by 0.13, HISS's by 0.18 and r²SCAN's by 0.28. Differences within a host missed by 0.14 eV, which is 90% of their mean size, though those over 0.2 eV had the right sign in 93% of pairs. The only three in oxides (Ga₂O₃ and ZnO) were all about 0.4 eV too shallow (34 to 71% of their depth). HSE06's gaps of GaN and AlN are 8% too narrow, and the other hybrids' 5 to 16% too wide. Oxides' gaps may be further off.", "relaxation_energies": "Missed. 20 were too large by 0.17 eV on average (53% of the measured mean), as an offset and not a factor, and the other hybrids' were larger still. In GaN about 0.07 eV of that comes from how the measured ones are defined. Changes within a host were good to 28%, and those over 0.1 eV had the right sign in 96% of pairs. Ten phonon energies were 37% too low, largely as they leave out the ions beyond the cell.", "light": "Missed. All 16 energies were too low, by 0.45 eV on average (17%; DD-r²SCAN's missed by 12% and HISS's by 11%) and by up to 1.3 in ZnO, though changes over 0.2 eV within a host all had the right sign. Ten widths in GaN were within 11% on average, but their order was unreliable.", "cross_sections": "Missed badly. 30 of 44 got a value. The 16 that release under three times their relaxation energy were off by a median factor of 10, and by up to 10⁵. The other 14 were off by a median factor of about 6,000, and by up to 10¹⁰ or more, nearly all too low, as were all 7 at attractive centres.", "barriers": "Missed. The cross-sections' own had a value for only 11, which missed by 0.02 eV on average, or as much as their size. Of the 16 classical barriers on the curves, 8 were under 0.1 eV, and the rest were 0.12 to 2.3 eV. So a high barrier or a small cross-section here doesn't show that the real capture is slow."}, "known_error": "A random sample, of 69 levels of 25 defects, was repeated in HSE06 in a cell about twice as large, at one k-point. In gaps over 2 eV the levels moved by 0.3% of the gap on average, the relaxation energies by 1.5% of their mean and the barriers by 5% of theirs. In narrower gaps those were 1.3%, 7% and 27%, the last mostly in a few cases. Cross-sections typically moved under twofold, but at worst by over 10⁵ (in Ge). By the later, fuller set of those repeats, about one in nine distances between the minima, and one in seven Huang–Rhys factors, moved by 10% or more. Searching 26 crossings in all coordinates changed their barriers by about 20% of their mean, and lowered 5 by over 0.1 eV. In a small cell, VASP's HSE06 repeated 172 sums of the two relaxation energies to 0.3% of their mean in the wider gaps, and to 0.5% in the narrower. In one more it ended in another electronic state, and was 55% higher. A barrier that rests on an extended curve is rough. Searching 47 defects again, with three times the random moves, found a state that was over 0.1 eV lower at 5 of their 154 stable charges (3%), all in oxides.", "definitions": "Q is the mass-weighted distance along the straight line from the higher charge's minimum (x = 0) to the lower's (x = 1). A charge's relaxation energy is its energy at the other's structure above its own minimum. Its phonon energy is from the cell's curvature along Q about that minimum, and its Huang–Rhys factor counts the phonons in its relaxation. A barrier on the curves is the least classical energy at which the two states meet, with the carrier at its band's edge. Tunnelling or a crossing off the line can make a real activation energy far lower, and a repulsive centre's field adds to it. Marcus's is (released − λ)²/4λ, for the mean relaxation energy λ, where the two are within twofold. A capture is inverted if it releases more than the final charge's relaxation energy. Light's energies are vertical ones, between the level and that band's edge. They're given where they lie in the gap and both charges keep the carrier on the defect, and don't show that it glows. A width is at half height, for a Gaussian. It takes one vibration along the line for all those in the cell, and so is narrower than they would give wherever soft and stiff ones both take part. A cross-section is for direct capture by many phonons alone, into one final structure, and is the coefficient over √(3kT/m), with the density-of-states mass. It leaves out capture through excited or hydrogen-like states, other vibrations, Auger capture and light, so a real one can be far larger. The carrier is taken to be in its band, though many oxides trap holes by themselves. A host's atom between the sites, with an empty site beside it, has sometimes just swung aside by about 1 Å, with its bonds whole. A small v is a vacancy.", "notes_with_values_in_HSE06_unless_they_name_another_method": ["This host has a very soft polar vibration, so its values depend more than most on the cell and the lattice.", "In this host HSE06 traps a hole with no defect, about 0.23 eV from its band's edge, and an electron about 0.21 eV from its own. So a defect binds one only by as much as its level is deeper than that.", "Some of these results are doubtful; see the notes after them."], "band_gap_eV": {"HSE06": 3.42, "DD-r²SCAN": 3.47, "HISS": 4.16, "r²SCAN": 2.22}, "level_above_valence_band_eV": {"HSE06": 1.32, "DD-r²SCAN": 1.42, "HISS": 1.59, "r²SCAN": 0.88}, "distance_between_the_minima_u½Å": {"HSE06": 2.08, "DD-r²SCAN": 1.65, "HISS": 1.06, "r²SCAN": 1.01}, "longest_move_of_an_atom_Å": {"HSE06": 0.08, "DD-r²SCAN": 0.08, "HISS": 0.08, "r²SCAN": 0.06}, "part_of_each_relaxation_energy_from_ions_beyond_the_cell_eV": 0.26, "states": [{"charge": -1, "net_spin_μB": 4, "structure_in_HSE06": "One Co lies on a 6-fold site of Ti, with 6 O at 1.96 to 2.01 Å.", "relaxation_energy_eV": {"HSE06": 0.81, "DD-r²SCAN": 0.78, "HISS": 0.92, "r²SCAN": 0.6}, "phonon_energy_meV": {"HSE06": 33, "DD-r²SCAN": 40, "HISS": 72, "r²SCAN": 53}, "Huang_Rhys_factor": {"HSE06": 19.0, "DD-r²SCAN": 16.0, "HISS": 12.0, "r²SCAN": 9.2}}, {"charge": -2, "net_spin_μB": 3, "structure_in_HSE06": "One Co lies on a 6-fold site of Ti, with 6 O at 2.05 to 2.08 Å.", "relaxation_energy_eV": {"HSE06": 0.8, "DD-r²SCAN": 0.76, "HISS": 0.9, "r²SCAN": 0.58}, "phonon_energy_meV": {"HSE06": 33, "DD-r²SCAN": 40, "HISS": 69, "r²SCAN": 53}, "Huang_Rhys_factor": {"HSE06": 19.0, "DD-r²SCAN": 15.0, "HISS": 12.0, "r²SCAN": 8.9}}], "electron_capture": {"reaction": "Co_Ti(-1) + e⁻ → Co_Ti(-2)", "centre": "repulsive", "energy_released_eV": {"HSE06": 2.1, "DD-r²SCAN": 2.06, "HISS": 2.57, "r²SCAN": 1.34}, "Marcus's_barrier_eV": {"HSE06": 0.52, "DD-r²SCAN": 0.54, "HISS": 0.75, "r²SCAN": 0.24}, "emitted_light_eV": {"HSE06": 1.3, "DD-r²SCAN": 1.3, "HISS": 1.67, "r²SCAN": 0.76}, "its_width_at_0_K_eV": {"HSE06": 0.48, "DD-r²SCAN": 0.49, "HISS": 0.61, "r²SCAN": 0.47}, "absorbed_light_that_frees_the_carrier_eV": {"HSE06": 2.91, "DD-r²SCAN": 2.83, "HISS": 3.49, "r²SCAN": 1.94}, "doubts_on_the_cross_section": "With the coupling at Co_Ti(-1) instead, HSE06 gives 1.1e-22 cm².", "direct_multiphonon_cross_section_at_300_K_cm²": {"HSE06": 5.5e-21, "DD-r²SCAN": 3.8e-21, "HISS": 3.2e-22, "r²SCAN": 1e-18}, "its_range_among_the_hybrids_in_decades": 1.2, "in_HSE06": {"coupling_eV_per_u½Å": 0.0065, "coupling_taken_at": "Co_Ti(-2)", "Sommerfeld_factor_at_300_K": 0.88, "coefficient_at_300_K_cm³_per_s": 6.9e-14, "cross_section_cm²": {"150 K": 1.9e-21, "450 K": 2.1e-20}, "its_activation_energy_near_300_K_eV": 0.07}}, "hole_capture": {"reaction": "Co_Ti(-2) + h⁺ → Co_Ti(-1)", "centre": "attractive", "energy_released_eV": {"HSE06": 1.32, "DD-r²SCAN": 1.42, "HISS": 1.59, "r²SCAN": 0.88}, "barrier_rests_on_an_extended_curve_in": "r²SCAN", "barrier_on_the_curves_eV": {"HSE06": 0.08, "r²SCAN": 0.03}, "Marcus's_barrier_eV": {"HSE06": 0.08, "DD-r²SCAN": 0.14, "HISS": 0.13, "r²SCAN": 0.03}, "emitted_light_eV": {"HSE06": 0.51, "DD-r²SCAN": 0.64, "HISS": 0.66, "r²SCAN": 0.28}, "its_width_at_0_K_eV": {"DD-r²SCAN": 0.5}, "absorbed_light_that_frees_the_carrier_eV": {"HSE06": 2.12, "DD-r²SCAN": 2.17, "HISS": 2.49, "r²SCAN": 1.46}, "doubts_on_the_cross_section": "The coupling along the line is very weak, as it is where symmetry forbids it, so other vibrations, or a band just past the edge, may carry the capture. With the coupling at Co_Ti(-2) instead, HSE06 gives 1.3e-21 cm². An attractive centre often captures much faster through its hydrogen-like states.", "direct_multiphonon_cross_section_at_300_K_cm²": {"HSE06": 5.1e-19, "DD-r²SCAN": 1.3e-19, "HISS": 8.9e-20, "r²SCAN": 4.7e-19}, "its_range_among_the_hybrids_in_decades": 0.8, "in_HSE06": {"coupling_eV_per_u½Å": 0.0004, "coupling_taken_at": "Co_Ti(-1)", "Sommerfeld_factor_at_300_K": 1.6, "coefficient_at_300_K_cm³_per_s": 3.7e-12, "cross_section_cm²": {"150 K": 5.7e-19, "450 K": 5.5e-19}, "its_activation_energy_near_300_K_eV": 0.0}}, "agreement_between_methods": {"the_level_lies": {"in the gap's lower half": "HSE06, DD-r²SCAN, HISS and r²SCAN"}, "the_lower_barrier_on_the_curves_is": {"the hole's": "HSE06, DD-r²SCAN, HISS and r²SCAN"}, "the_electron's_capture_is": {"inverted": "HSE06, DD-r²SCAN, HISS and r²SCAN"}, "the_hole's_capture_is": {"inverted": "HSE06, DD-r²SCAN, HISS and r²SCAN"}, "range_of_λ_among_the_hybrids_as_percent_of_its_mean": 17}, "atoms_in_HSE06": {"orbital_that_takes_the_carrier": "By Löwdin's projections at x = 0.5 and one k-point, which can make like atoms differ, it has 87% on Co1 (mostly d), and 0% on the half of the atoms that is furthest from the defect.", "bonds_and_near_distances_that_change_most_Å_from_-1_to_-2": ["O1–Ti1 1.983 → 1.868", "Ti2–O2 1.981 → 1.877", "O7–Ti3 2.024 → 1.938", "O1–Co1 1.960 → 2.045", "Ti1–O7 1.912 → 1.995", "O2–Co1 1.976 → 2.049"], "columns": "atom | place at x = 0, in Å from the defect's middle | move to x = 1, in Å | moments at x = 0 and 1, in μB | Bader charges likewise", "nearest_atoms": ["Co1 | 0.00 0.00 0.00 | -0.01 0.00 0.00 | 3.19 2.67 | 1.85 1.46", "O1 | 1.38 1.39 0.00 | 0.06 0.05 0.00 | 0.12 0.03 | -1.20 -1.18", "O2 | -1.40 -1.40 0.00 | -0.06 -0.06 0.00 | 0.11 0.03 | -1.20 -1.19", "O3 | 0.91 -0.92 -1.54 | 0.03 -0.02 -0.06 | 0.10 0.04 | -1.20 -1.19", "O4 | 0.91 -0.92 1.54 | 0.02 -0.02 0.06 | 0.10 0.04 | -1.20 -1.19", "O5 | -0.92 0.91 1.53 | -0.03 0.03 0.06 | 0.10 0.04 | -1.20 -1.19", "O6 | -0.93 0.91 -1.53 | -0.02 0.03 -0.06 | 0.10 0.04 | -1.19 -1.19", "Ti1 | 2.32 2.33 -1.47 | -0.04 -0.04 0.03 | 0.01 0.01 | 2.45 2.44", "Ti2 | -2.34 -2.31 1.48 | 0.04 0.02 -0.03 | 0.01 0.01 | 2.45 2.44", "O7 | 3.18 3.18 -2.95 | 0.01 0.01 -0.02 | 0.00 0.00 | -1.23 -1.24", "Ti3 | 4.59 4.64 -2.95 | -0.05 -0.06 0.01 | 0.00 0.00 | 2.46 2.45", "Ti4 | 6.84 6.89 -7.38 | 0.07 0.04 0.01 | 0.00 0.00 | 2.45 2.45"]}, "curves_in_HSE06": {"columns": "x | Q in u½Å | the cell's energy in eV above its own minimum, of Co_Ti(-1) | of Co_Ti(-2). Brackets mark a point that the curve leaves out, as one charge's electrons are changing their state there or before it, and a dash one that wasn't obtained.", "points": ["-1.99 | -4.16 | 2.622 | (4.615)", "-1.50 | -3.12 | 1.418 | 3.356", "-1.00 | -2.09 | 0.614 | 2.150", "-0.50 | -1.04 | 0.146 | 1.201", "0.00 | 0.00 | 0.000 | 0.539", "0.25 | 0.52 | 0.035 | 0.306", "0.50 | 1.04 | 0.140 | 0.137", "0.75 | 1.56 | 0.314 | 0.035", "1.00 | 2.08 | 0.555 | 0.000", "1.51 | 3.14 | 1.258 | 0.147", "2.01 | 4.19 | 2.269 | 0.615", "2.51 | 5.22 | (2.765) | 1.420", "3.00 | 6.25 | – | 2.624"]}, "host_crystal": {"primitive_cell_Å": ["0.0000 0.0000 2.9532", "4.5962 0.0000 0.0000", "0.0000 4.5962 0.0000"], "supercell_matrix": [[3, 0, 2], [-3, 2, 0], [-3, 0, 2]], "nearest_image_Å": 12.8, "means_over_directions_in_r²SCAN": {"optical_permittivity": 7.0, "static_permittivity": 562.0, "mean_longitudinal_optical_phonon_meV": 95}, "masses_of_one_band_and_valley_in_HSE06": {"electron": {"density_of_states": 0.89, "harmonic_mean": 0.84}, "hole": {"density_of_states": 2.6, "harmonic_mean": 2.6}}}, "notes_on_the_results": {"notes_with_values_in_HSE06_unless_they_name_another_method": ["In the search for starts Co_Ti(-1) had another spin within 0.1 eV, so its spin is undecided.", "In r²SCAN the search's lowest Co_Ti(-1) had a net spin of 0 μB, but that method's values here are at HSE06's spin.", "At its own structure Co_Ti(-1) has a lower electronic state than the one whose values are given: by 0.18 eV in r²SCAN (net spin 0 μB)."]}, "run_times": ["HSE06 relaxation and search for lower electronic states in our DFT code, 3 runs (144 atoms): 54 to 67 s each on one H100.", "HSE06 in our DFT code: both charges' relaxations, the points of both curves, and the searches for lower electronic states (144 atoms): 331 s on one H100.", "HSE06 relaxation of the perfect supercell, and band edges in the primitive cell, in our DFT code (144 atoms): 18 s on one H200.", "HSE06 electron–phonon couplings with the band edges in our DFT code (144 atoms): 194 s on one H100.", "DD-r²SCAN in our DFT code: both charges' relaxations, the points of both curves, and the searches for lower electronic states (144 atoms): 365 s on one H100.", "DD-r²SCAN relaxation of the perfect supercell, and band edges in the primitive cell, in our DFT code (144 atoms): 30 s on one H200.", "HISS in our DFT code: both charges' relaxations, the points of both curves, and the searches for lower electronic states (144 atoms): 521 s on one H100.", "HISS relaxation of the perfect supercell, and band edges in the primitive cell, in our DFT code (144 atoms): 29 s on one H100.", "r²SCAN in our DFT code: both charges' relaxations, the points of both curves, and the searches for lower electronic states (144 atoms): 2,247 s on 32 vCPUs (AMD EPYC 9755).", "r²SCAN relaxation of the perfect supercell, and band edges in the primitive cell, in our DFT code (144 atoms): 14 s on 32 vCPUs (AMD EPYC)."]}